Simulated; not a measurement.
{"property": "formation energy and charge levels of a defect in a 2D semiconductor or insulator", "host": "monolayer MoSe₂ (2H)", "formula": "MoSe2", "defect": "an adatom of Sr", "symbol": "Sr_ad", "series": ["Adatoms on monolayer MoSe₂, with what is put in changing", "Monolayers with Sr as an adatom, with the host changing"], "method": "Plane-wave PAW DFT in our DFT code, on a free-standing monolayer that repeats only in its plane, with no symmetry and no vibrations. r²SCAN+rVV10 made 86 rough relaxations in a cell of 48 sites at one k-point, from different sites, remade bonds, random moves and net spins, and from the lowest neutral shapes among 120 relaxations in a learned potential. The search had no starts from the learned potential PET-MAD. In 3,051 other cases its starts gave a neutral form over 0.1 eV (4% of a typical gap) below the other first starts' in 1.0%, and such a form of another defect in 2.4%. That test covered only neutral states. r²SCAN+rVV10 relaxed the lowest few at each charge in the main cell of 108 sites at Γ, and HSE06, which has no dispersion here, relaxed the lowest few of those, and each charge's shape at the next. r²SCAN+rVV10 also tried HSE06's lowest. rev-vdW-DF2 relaxed only r²SCAN+rVV10's lowest, or failing that HSE06's. Each of these three functionals has its own lattice, which is held. Forces were brought under 0.025 eV/Å. The charges from −2 to +2 were tried. The screened hybrid is a single point on HSE06's structure. It is r²SCAN with a share of exact exchange that follows the sheet's calculated screening, from 6% at short range to 100% at long range. Spin–orbit coupling is only in the values that name it, which are single points with any moment along the normal. Each listed charge's lowest state in the main cell was tested by our DFT code's search for lower electronic states. A charged cell is corrected to a lone defect by our own form of the dielectric-slab correction (after Komsa and others, Phys. Rev. X 4, 031044), with r²SCAN+rVV10's static polarisabilities and the far atoms' potentials.", "lab_check_and_known_error": "This kind missed its lab check for levels, sites and ionisation energies, and passed it for the type of doping. The levels were measured by tunnelling in Mo and W dichalcogenides on substrates, while these sheets are free, and are themselves uncertain by 0.1 to 0.35 eV. With spin–orbit shifts added, HSE06's one-electron levels missed 21 measured depths by 0.30 eV on average (14% of the gap, against a mark of 10%), mostly by being shallower, and ordered 87% of clearly different pairs rightly. Its charge transition levels missed 12 by 0.29 eV (15%), the screened hybrid's by 0.27 (14%), and both ordered only 55% rightly. HSE06 had the measured type of doping in 24 of 26 cases, and the site, shape or spin in 10 of 14, some of them measured on thicker crystals, and two hosts' ionisation energies missed by 3% on average. Before doubtful measurements were set aside those were 25 of 29, 10 of 15 and, for three hosts, 6%. No formation energy was checked against a measurement. In r²SCAN+rVV10, and mostly in Mo and W dichalcogenides, a cell about twice as large moved formation energies and levels by 0.02 eV on average (under 1% of the mean energy or gap), though a shallow carrier's can move by 0.2. In that functional VASP repeated 49 formation energies to 0.02 eV on average (0.7% of their mean size), and 99 levels to under 0.01 eV (0.3% of the gap). In 59 cases from across this kind, a search with three times the starts found an HSE06 state that was over 0.1 eV lower (4% of a typical gap) at 10 of 195 charges, by up to 0.85 eV, though at none in a Mo or W dichalcogenide.", "definitions": "A defect counts as named while its guests stay near their sites and no other atom leaves its own by most of a bond. Other defects of the same atoms, such as swaps, weren't searched in full. Charge transition levels are thermodynamic, between the lowest shapes and spins found at each charge, and include the weakly screened energy of charging a sheet in vacuum. Of the band gaps, only the screened hybrid's and G₀W₀'s have that energy too, so a level just beyond another method's edge (a negative depth) can be inside a free sheet's gap. The screened hybrid's depths can be a few tenths of an eV too large, as its gap is mostly wider than G₀W₀'s and lacks spin–orbit coupling. A substrate or a dielectric would narrow the gap, and make donors and acceptors shallower. A carrier spreads over the cell if its mean weight on the outer half of the atoms is over 60% of that on all. A charge that is only such a carrier isn't counted, and a method that doesn't hold a charge has no value for its levels. A defect that is positive at mid-gap acts as a donor, and one that is negative as an acceptor, while a neutral one may still be a deep trap. There two charges are given where a level lies within 0.1 eV, and a neutral defect's spread carrier counts as given up. The screening length is 2π times the in-plane polarisability. One-electron levels are Kohn–Sham eigenvalues above that method's valence band, aligned by the far atoms with no charge correction. They're among the ten bands on either side of the last filled one, less those that spread over the cell. Without spin or spin–orbit coupling each holds two electrons. HSE06's solid reservoirs have r²SCAN+rVV10's cells, which are scaled to its own minimum unless they hold layers, chains or molecules. In a limit that is rich in one of the host's elements, the monolayer sets the other's, and no further compound is considered. A method in which the monolayer is unstable against its elements has no such limits. Heights count from the bent sheet, and nearest atoms are in Å from the defect's middle, with z along the normal. Moments are Hirshfeld's. A small v is a vacancy.", "notes": ["Sr_ad(0) is counted, in r²SCAN+rVV10 and the runs that start from it, with a net spin of 0 μB.", "Sr_ad(0) has another spin within 0.05 eV in HSE06, so its spin is undecided.", "Sr_ad(-1) has another spin within 0.05 eV in HSE06, so its spin is undecided.", "Sr_ad(-1) has opposed moments in HSE06, which favours them, so it may be a broken-symmetry stand-in for the true spin state. Its largest moment is 0.8 μB there, and 0.7 in r²SCAN+rVV10.", "In HSE06 the level to the charge -2 lies well inside the conduction band, and isn't listed."], "host_values": {"lattice_constants_Å": {"HSE06": [3.281], "r²SCAN+rVV10": [3.304], "rev-vdW-DF2": [3.304]}, "bonds_in_HSE06_Å": {"Mo–Se": [2.51]}, "band_gap_eV": {"HSE06": 1.98, "screened hybrid": 2.44, "r²SCAN+rVV10": 1.57, "rev-vdW-DF2": 1.49, "r²SCAN+rVV10 with spin–orbit coupling": 1.46, "G₀W₀ from r²SCAN, on HSE06's structure": 2.18}, "valence_band_from_the_vacuum_eV": {"HSE06": -5.72, "screened hybrid": -5.99, "r²SCAN+rVV10": -5.58, "rev-vdW-DF2": -5.53, "r²SCAN+rVV10 with spin–orbit coupling": -5.48}, "static_screening_length_in_r²SCAN+rVV10_Å": 49.5, "carriers_trapped_by_the_perfect_sheet": {"about": "In the same cells and methods, the sheet with no defect was searched for a pair of holes or of electrons that traps itself, from joined atoms and broken bonds, and in HSE06 for a single carrier, from a few distortions. A positive depth means that they are lower trapped than in the band, and a negative one that the state is metastable. No barrier to trapping was calculated, and none of this was checked against a measurement.", "states": [{"carriers": "an electron", "structure_in_HSE06": "No bond is made or broken. The largest moment is 0.53 μB, on Mo.", "transition": "(0/-1)", "below_the_conduction_band_eV": {"HSE06": -0.29, "screened hybrid": -0.07}}]}, "formation_energy_eV_per_formula_unit": {"HSE06": -2.31, "r²SCAN+rVV10": -2.05, "rev-vdW-DF2": -1.85}}, "formation_energy_when_neutral_eV": {"caution": "Some of these results are doubtful; see the notes after them.", "from fcc Sr": {"HSE06": 0.64, "r²SCAN+rVV10": 0.4, "rev-vdW-DF2": 0.38}, "notes_on_the_results": {"caution": ["The defect overlaps its images, so this value depends on the cell's size. In r²SCAN+rVV10 it moves by +0.12 eV from Γ to the zone's boundary. In r²SCAN+rVV10 a carrier spreads over the cell, unlike in HSE06. At the charge 0, r²SCAN+rVV10 has another shape or spin than HSE06, and rev-vdW-DF2 starts from that."]}}, "energy_released_as_the_free_neutral_atom_joins_the_sheet_eV": {"HSE06": 0.92, "r²SCAN+rVV10": 1.54, "rev-vdW-DF2": 1.2}, "charge_with_the_Fermi_level_at_mid_gap": {"HSE06": "+1", "screened hybrid": "+1", "r²SCAN+rVV10": "+1", "rev-vdW-DF2": "+1"}, "charges_stable_within_the_gap": {"HSE06": [2, 1, 0], "screened hybrid": [2, 1, 0]}, "charge_transition_levels": [{"transition": "(+2/+1)", "from_the_vacuum_eV": {"HSE06": -5.13, "screened hybrid": -5.1, "r²SCAN+rVV10": -5.15, "rev-vdW-DF2": -5.45, "r²SCAN+rVV10 with spin–orbit coupling": -5.15}, "above_the_valence_band_eV": {"HSE06": 0.6, "screened hybrid": 0.89, "r²SCAN+rVV10": 0.43, "rev-vdW-DF2": 0.08, "r²SCAN+rVV10 with spin–orbit coupling": 0.33}, "below_the_conduction_band_eV": {"HSE06": 1.38, "screened hybrid": 1.55, "r²SCAN+rVV10": 1.14, "rev-vdW-DF2": 1.41, "r²SCAN+rVV10 with spin–orbit coupling": 1.13}}, {"transition": "(+1/0)", "caution": "Some of these results are doubtful; see the notes after them.", "from_the_vacuum_eV": {"HSE06": -4.38, "screened hybrid": -4.39, "r²SCAN+rVV10": -4.47, "rev-vdW-DF2": -4.52, "r²SCAN+rVV10 with spin–orbit coupling": -4.47}, "above_the_valence_band_eV": {"HSE06": 1.35, "screened hybrid": 1.59, "r²SCAN+rVV10": 1.11, "rev-vdW-DF2": 1.01, "r²SCAN+rVV10 with spin–orbit coupling": 1.01}, "below_the_conduction_band_eV": {"HSE06": 0.63, "screened hybrid": 0.84, "r²SCAN+rVV10": 0.46, "rev-vdW-DF2": 0.48, "r²SCAN+rVV10 with spin–orbit coupling": 0.46}, "notes_on_the_results": {"caution": ["In r²SCAN+rVV10 and r²SCAN+rVV10 with spin–orbit coupling a carrier spreads over the cell, unlike in HSE06. At the charge 0, r²SCAN+rVV10 has another shape or spin than HSE06, and rev-vdW-DF2 starts from that."]}}, {"transition": "(0/-1)", "caution": "Some of these results are doubtful; see the notes after them.", "from_the_vacuum_eV": {"HSE06": -3.55, "screened hybrid": -3.54, "r²SCAN+rVV10": -3.66, "r²SCAN+rVV10 with spin–orbit coupling": -3.66}, "above_the_valence_band_eV": {"HSE06": 2.17, "screened hybrid": 2.45, "r²SCAN+rVV10": 1.92, "r²SCAN+rVV10 with spin–orbit coupling": 1.82}, "below_the_conduction_band_eV": {"HSE06": -0.19, "screened hybrid": -0.01, "r²SCAN+rVV10": -0.35, "r²SCAN+rVV10 with spin–orbit coupling": -0.36}, "notes_on_the_results": {"caution": ["In HSE06 and the screened hybrid the perfect sheet's own level for trapped electrons is deeper than this one or within 0.2 eV of it, so in this step the defect holds them little better, if at all. In r²SCAN+rVV10 and r²SCAN+rVV10 with spin–orbit coupling a carrier spreads over the cell, unlike in HSE06. At the charge 0, r²SCAN+rVV10 has another shape or spin than HSE06, and rev-vdW-DF2 starts from that. At the charge -1 the carrier is lower when spread over the cell in r²SCAN+rVV10, where a higher state that holds it is counted."]}}], "agreement_of_the_methods": "HSE06, r²SCAN+rVV10 and rev-vdW-DF2 agree on the sign of the formation energy from the elements, and span 0.26 eV, or 41% of the largest. HSE06, screened hybrid, r²SCAN+rVV10 and rev-vdW-DF2 agree on its charge at mid-gap. From the vacuum, the 4 functionals' (+2/+1) levels span 0.35 eV, or 18% of HSE06's gap. From the vacuum, the 4 functionals' (+1/0) levels span 0.14 eV, or 7% of HSE06's gap. From the vacuum, the 3 functionals' (0/-1) levels span 0.12 eV, or 6% of HSE06's gap.", "states": [{"charge": 2, "method": "HSE06", "net_spin_μB": 0, "structure": "One Sr lies 2.21 Å beyond the sheet's outer plane of atoms, in line with a site of Mo along the normal, with 3 Se at 2.95 Å and 1 Mo at 3.82 Å.", "Bader_charges_e": ["Sr +1.62"], "one_electron_levels_in_the_gap_eV": {"HSE06": ["1.78: empty, 53% on Mo, 29% on Se, 19% on Sr", "1.96 (×2): empty, 51% on Mo, 40% on Se, 9% on Sr"], "r²SCAN+rVV10 with spin–orbit coupling": ["1.33 (×2): empty", "1.45 (×6): empty"]}, "charge_correction_eV": 3.79, "nearest_atoms": ["Sr 0.00 0.00 3.91", "Se 1.70 -0.98 1.70", "Se -1.70 -0.98 1.70", "Se 0.00 1.96 1.70", "Mo 0.00 0.00 0.10"], "next_states_found": [{"higher_by_eV": {"HSE06": 0.1}, "net_spin_μB": 0, "structure": "One Sr lies 2.20 Å beyond the sheet's outer plane of atoms, in a hollow, with 3 Se at 2.94 Å."}]}, {"charge": 1, "method": "HSE06", "net_spin_μB": 1, "structure": "One Sr lies 2.13 Å beyond the sheet's outer plane of atoms, in line with a site of Mo along the normal, with 3 Se at 2.91 Å and 1 Mo at 3.73 Å.", "largest_moments_μB": ["Mo 0.65", "Mo 0.13", "Mo 0.13", "Mo 0.06"], "Bader_charges_e": ["Sr +1.56"], "one_electron_levels_in_the_gap_eV": {"HSE06": ["1.05: up, filled, 69% on Mo, 29% on Se", "1.91: up, empty, 37% on Mo, 33% on Sr, 29% on Se", "1.93: down, empty, 36% on Sr, 32% on Mo, 32% on Se"], "r²SCAN+rVV10 with spin–orbit coupling": ["1.10: filled"]}, "charge_correction_eV": 1.13, "nearest_atoms": ["Sr 0.00 0.00 3.83", "Se 0.00 2.03 1.75", "Se 1.67 -1.02 1.67", "Se -1.67 -1.02 1.67", "Mo 0.00 0.13 0.10"], "next_states_found": [{"higher_by_eV": {"HSE06": 0.07}, "net_spin_μB": 1, "structure": "One Sr lies 2.10 Å beyond the sheet's outer plane of atoms, in a hollow, with 3 Se at 2.87 and 2.89 (×2) Å. Its moments are opposed (a broken-symmetry state), so this isn't a true gap between multiplets."}]}, {"charge": 0, "method": "HSE06", "net_spin_μB": 2, "structure": "One Sr lies 2.30 Å beyond the sheet's outer plane of atoms, in line with a site of Mo along the normal, with 3 Se at 2.98 and 3.05 (×2) Å and 1 Mo at 3.90 Å.", "largest_moments_μB": ["Mo 0.58", "Mo 0.58", "Sr 0.56", "Mo -0.26", "Mo 0.12", "Mo -0.06", "Mo -0.06"], "Bader_charges_e": ["Sr +1.14"], "one_electron_levels_in_the_gap_eV": {"HSE06": ["1.18: up, filled, 68% on Mo, 31% on Se", "1.52: up, filled, 53% on Sr, 26% on Mo, 21% on Se", "0.15: down, filled, 72% on Mo, 28% on Se"], "r²SCAN+rVV10 with spin–orbit coupling": ["1.23: filled"]}, "nearest_atoms": ["Sr 0.00 0.00 3.98", "Se 0.00 1.86 1.66", "Se 1.69 -1.09 1.69", "Se -1.68 -1.09 1.69", "Mo 0.00 -0.13 0.08"], "next_states_found": [{"higher_by_eV": {"HSE06": 0.01}, "net_spin_μB": 0, "structure": "One Sr lies 2.27 Å beyond the sheet's outer plane of atoms, in line with a site of Mo along the normal, with 3 Se at 2.97 and 3.03 (×2) Å and 1 Mo at 3.88 Å. Its moments are opposed (a broken-symmetry state), so this isn't a true gap between multiplets."}, {"higher_by_eV": {"HSE06": 0.06}, "net_spin_μB": 2, "structure": "One Sr lies 2.35 Å beyond the sheet's outer plane of atoms, in a hollow, with 3 Se at 3.01 and 3.06 (×2) Å."}]}, {"charge": -1, "method": "HSE06", "net_spin_μB": 1, "structure": "One Sr lies 2.31 Å beyond the sheet's outer plane of atoms, in line with a site of Mo along the normal, with 3 Se at 3.01, 3.05 and 3.08 Å and 1 Mo at 3.93 Å.", "largest_moments_μB": ["Sr 0.77", "Mo 0.72", "Mo -0.64", "Mo 0.58", "Mo -0.36", "Mo -0.34", "Mo -0.09"], "Bader_charges_e": ["Sr +0.92"], "one_electron_levels_in_the_gap_eV": {"HSE06": ["0.15: up, filled, 72% on Mo, 27% on Se", "1.18: up, filled, 68% on Mo, 31% on Se", "1.52: up, filled, 75% on Sr, 15% on Se, 10% on Mo", "0.22: down, filled, 70% on Mo, 30% on Se", "1.29: down, filled, 69% on Mo, 29% on Se"], "r²SCAN+rVV10 with spin–orbit coupling": ["1.16: filled", "1.26: filled", "1.36: filled"]}, "charge_correction_eV": 0.69, "nearest_atoms": ["Sr 0.00 0.00 3.99", "Se -1.60 -0.95 1.63", "Se 0.07 1.95 1.65", "Se 1.84 -0.97 1.72", "Mo 0.21 -0.05 0.07"], "next_states_found": [{"higher_by_eV": {"HSE06": 0.03}, "net_spin_μB": 3, "structure": "One Sr lies 2.30 Å beyond the sheet's outer plane of atoms, in line with a site of Mo along the normal, with 3 Se at 2.99, 3.05 and 3.09 Å and 1 Mo at 3.92 Å."}, {"higher_by_eV": {"HSE06": 0.07}, "net_spin_μB": 3, "structure": "One Sr lies 2.31 Å beyond the sheet's outer plane of atoms, in line with a site of Mo along the normal, with 3 Se at 3.00 and 3.07 (×2) Å and 1 Mo at 3.92 Å."}]}], "lowest_neutral_shapes_of_the_search": [{"method": "r²SCAN+rVV10, roughly, in the small cell", "above_the_lowest_eV": 0.0, "net_spin_μB": 2, "structure": "One Sr lies 2.28 Å beyond the sheet's outer plane of atoms, in line with a site of Mo along the normal, with 3 Se at 2.98, 3.02 and 3.05 Å and 1 Mo at 3.90 Å."}, {"method": "r²SCAN+rVV10, roughly, in the small cell", "above_the_lowest_eV": 0.05, "net_spin_μB": 2, "structure": "One Sr lies 2.28 Å beyond the sheet's outer plane of atoms, in a hollow, with 3 Se at 2.98, 3.00 and 3.02 Å."}], "run_times": ["r²SCAN+rVV10 single point in our DFT code (48 atoms): 16 s on 4 vCPUs (AMD EPYC).", "r²SCAN+rVV10 rough relaxations of the search, up to eight in turn, in our DFT code, 17 runs (49 atoms): 87 to 3,641 s each on 4 vCPUs (AMD EPYC 9755).", "relaxations with a learned potential, and not DFT (49 atoms): 6 s on one shared H100.", "r²SCAN+rVV10 single point in our DFT code, 6 runs (108 to 109 atoms): 37 to 233 s each on 16 vCPUs (AMD EPYC, AMD EPYC 9755).", "r²SCAN+rVV10 relaxation in our DFT code, 12 runs (109 atoms): 115 to 1,123 s each on 16 vCPUs (AMD EPYC 9755, Intel Xeon 6975P-C).", "HSE06 single point in our DFT code (108 atoms): 18 s on one H200.", "HSE06 relaxation in our DFT code, 19 runs (109 atoms): 12 to 66 s each on one H100.", "HSE06 search for a lower electronic state in our DFT code, 7 runs (109 atoms): 49 to 70 s each on one H100.", "r²SCAN+rVV10 search for a lower electronic state in our DFT code, 8 runs (109 atoms): 522 to 3,397 s each on 16 vCPUs (AMD EPYC 9755).", "screened hybrid single point in our DFT code (108 atoms): 23 s on one H200.", "screened hybrid single point with a search for a lower electronic state in our DFT code, 5 runs (109 atoms): 49 to 149 s each on one H100.", "rev-vdW-DF2 single point in our DFT code (108 atoms): 30 s on 16 vCPUs (AMD EPYC).", "rev-vdW-DF2 relaxation with a search for a lower electronic state in our DFT code, 5 runs (109 atoms): 125 to 610 s each on 16 vCPUs (AMD EPYC 9755).", "r²SCAN+rVV10 spin–orbit single point in our DFT code (108 atoms): 14 s on one H200.", "r²SCAN+rVV10 spin–orbit single point with a search for a lower electronic state in our DFT code, 4 runs (109 atoms): 20 to 104 s each on one H100."]}